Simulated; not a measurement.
{"formula": "ZrGaH", "space_group": "Pnma", "property": "plasma frequency and Fermi velocity", "method": {"name": "r²SCAN", "program": "The DFT code and BoltzTraP2 26.3.1", "known_error": "In our tests on 28 metals, its plasma frequencies missed the measured ones by 13% in the median and were mostly too high, most of all in the magnets Fe and FeSn, at 1.7 and 2.6 times the measured."}, "notes": ["BoltzTraP2 interpolated the bands from 3996 irreducible k-points. The sums over the Fermi surface are at 300 K, without spin–orbit coupling. The plasma frequency is Drude's, unscreened. All electrons are taken to have one mean free path λ, which isn't calculated. Correlations that make electrons heavier are left out."], "values": {"plasma_frequency_eV": 2.97, "rms_fermi_velocity_1e5_m_per_s": 5.62, "resistivity_times_mean_free_path_1e-16_ohm_m2": 33.4, "lowest_plasma_frequency_eV": 2.52, "highest_plasma_frequency_eV": 3.3, "resistivity_times_mean_free_path_along_best_axis_1e-16_ohm_m2": 29.8, "resistivity_times_mean_free_path_along_worst_axis_1e-16_ohm_m2": 43.0}, "structure": {"cell": {"a": 7.182, "b": 3.848, "c": 5.627}, "sites": [["Zr", "4c", 0.1678, 0.25, 0.1113], ["Ga", "4c", 0.0406, 0.25, 0.6247], ["H", "4c", 0.3807, 0.25, 0.4499]], "relaxed_in": "r²SCAN", "starting_structure": "a calculated one from the Alexandria database"}, "ground_state": {"method": "r²SCAN", "program": "dft", "energy_above_hull_meV_per_atom": 4, "magnetic_order": "none"}, "notes_on_the_results": {"notes": ["The plasma frequency is 3.30 eV along c, 3.03 along a and 2.52 along b, with a root mean square of 2.97. On their own k-mesh, these sums have 0.14 states per eV and atom at the Fermi level.", "The resistivity times λ is 29.8 × 10⁻¹⁶ Ω m² along c, 30.4 along a and 43.0 along b, with a harmonic mean of 33.4."]}, "run_times": {"this_property": ["r²SCAN single point with band energies, 10 runs (12 atoms, 280 k-points): from 5 s (bands at 96 k-points) to 45 s (bands at 1,998 k-points) on 16 vCPUs, summing to 2.9 min.", "BoltzTraP2, band interpolation and Boltzmann transport, 4 runs (12 atoms, 7 bands): from 7 s (96 irreducible k-points) to 13 s (1,491 irreducible k-points) on 4 vCPUs (AMD EPYC), summing to 36 s.", "BoltzTraP2, band interpolation and Boltzmann transport (12 atoms, 7 bands, 3,996 irreducible k-points): 48 s on 32 vCPUs (AMD EPYC).", "Together these used 74 vCPU-minutes."]}}